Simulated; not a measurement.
{"formula": "Co2SbP", "space_group": "Pmmn", "property": "relaxed structure and formation energy", "method": {"name": "r²SCAN", "program": "dft", "known_error": "On compounds other than oxides and halides in our tests, it missed measured formation enthalpies by 0.06 eV per atom and volumes by 1.6% on average. Its competing phases and elements may have used any of our builds. Put on one zero, their energies agreed within 0.13 meV per atom in nine of ten, but about one magnetic run in fifty ended in another state."}, "notes": ["A learned potential took the relaxation's first steps, and DFT finished it. No distortion of lower symmetry was looked for, except any that an order of spins or orbitals brings, so the crystal may be unstable against one.", "The values with spin–orbit coupling rest on a further run, with no atom moved. All the others leave it out.", "The hull is built from a list of measured and predicted phases of these elements, in the same method. Most of those were relaxed by a learned potential and then loosely by DFT, which in a few left the potential's cell as it was.", "In our tests the cohesive energies of 22 transition metals missed by 0.4 eV per atom on average, and a compound carries its elements' errors in proportion.", "The states at the Fermi level are averaged over about 0.1 eV.", "Our list of phases has no other structure of this formula, so none was compared.", "r²SCAN puts the magnetic metals Cr, Fe and Co too low in energy beside many of their compounds, so one that has been made can seem unstable, most of all where that element is among its competing phases. In our tests, the formation energies of CoSb, Co₂P, Zr₂Co, HfCo₂, FeGe, FeSi and Cr₃Si lay about 0.1 to 0.2 eV per atom above measured ones, but those of Pt's alloys with Cr or Fe (CrPt₃, FePt, FePt₃ and Fe₃Pt) lay about as far below."], "structure": {"origin_choice": 2, "cell": {"a": 3.575, "b": 5.102, "c": 6.125}, "sites": [["Co", "4e", 0.25, 0.0082, 0.2012], ["Sb", "2a", 0.25, 0.25, 0.5849], ["P", "2b", 0.25, 0.75, 0.912]], "relaxed_in": "r²SCAN", "before_relaxation": {"source": "a calculated one from the Open Quantum Materials Database", "space_group": "Pmmn", "origin_choice": 2, "cell": {"a": 3.595, "b": 5.172, "c": 6.121}, "sites": [["Co", "4e", 0.25, 0.0085, 0.197], ["Sb", "2a", 0.25, 0.25, 0.5849], ["P", "2b", 0.25, 0.75, 0.9081]]}}, "values": {"formation_energy_eV_per_atom": -0.239, "energy_above_hull_meV_per_atom": 120, "cohesive_energy_eV_per_atom": 4.09, "band_gap_eV": 0.0, "states_at_fermi_level_per_eV_per_atom": 0.55, "unenhanced_sommerfeld_coefficient_mJ_per_K2_per_mol_of_atoms": 1.31, "density_g_per_cm3": 8.04, "volume_Å3_per_atom": 13.96, "magnetic_order": "none", "list_of_orders": [{"order": "parallel spins (0.3 μB on Co)", "energy_meV_per_magnetic_atom": 0}, {"order": "spins opposed in all of the Co–Co pairs at 2.97 Å, all at 4.09 Å and none at 6.06 Å (0.3 μB on Co)", "energy_meV_per_magnetic_atom": 0.3}, {"order": "spins opposed in half of the Co–Co pairs at 2.97 Å, half at 4.09 Å and all at 6.06 Å (0.3 μB on Co)", "energy_meV_per_magnetic_atom": 1.0}, {"order": "spins opposed in none of the Co–Co pairs at 2.97 Å, all at 4.09 Å and all at 6.06 Å (0.4 μB on Co)", "energy_meV_per_magnetic_atom": 1.5}], "formation_energy_with_spin_orbit_eV_per_atom": -0.238, "band_gap_with_spin_orbit_eV": 0.0, "states_at_fermi_level_with_spin_orbit_per_eV_per_atom": 0.56, "dimensions_of_bonding": 3, "is_polar": false, "nearest_neighbours_Å": {"Co–P": 2.21, "Co–Sb": 2.58}, "neighbours": {"Co": "3 P (1 at 2.21 and 2 at 2.28 Å), 2 Co at 2.47 and 2.64 Å and 3 Sb (2 at 2.58 and 1 at 2.65 Å)", "Sb": "6 Co (4 at 2.58 and 2 at 2.65 Å)", "P": "6 Co (2 at 2.21 and 4 at 2.28 Å) [distorted PCo₆ trigonal prism]"}, "shortest_distances_of_other_pairs_Å": {"Sb–Sb": 3.28}, "lowest_mixture_of_other_formulas": [{"formula": "Co2P", "space_group": "Fm-3m", "share_of_atoms": 0.5, "formation_energy_eV_per_atom": -0.455, "structure_is_by_analogy": true}, {"formula": "CoSb3", "space_group": "Im-3", "share_of_atoms": 0.333, "formation_energy_eV_per_atom": -0.142, "structure_is_from": "the Materials Project"}, {"formula": "CoP", "space_group": "Pnma", "share_of_atoms": 0.167, "formation_energy_eV_per_atom": -0.505, "structure_is_from": "the Materials Project"}], "energy_above_that_mixture_meV_per_atom": 120}, "notes_on_the_results": {"notes": ["Through its 3 P, Co shares edges with 3 Co, and corners with 9 Co (Co–P–Co 73 to 145°). That count leaves out Sb.", "The formation energy is relative to ferromagnetic fcc Co (lower in r²SCAN than its usual form), rhombohedral Sb and black P (measured enthalpies usually start from red P or else from white P, which lies higher).", "The Co₂P in the mixture lies 50 meV per atom below a measured form, which is in space group Pnma (COD 9009202).", "This is the lowest state found from 18 collinear starts. The list's distances and energies, per Co, are from rougher runs with fewer k-points, on the structure relaxed from parallel spins. With the two compared states relaxed and with the full k-points, this state lies 5.1 meV per Co below parallel spins. The list leaves out further states, from +3.3 up."]}, "run_times": {"relaxation_and_ground_state": ["The learned potential PET-OMat, first guess at the structure, which DFT may not use (8 atoms): 10 s on 4 vCPUs (AMD EPYC).", "r²SCAN single point, 7 runs (8 atoms): from 10 s (400 k-points, light settings) to 22 s (756 k-points) on 4 vCPUs (AMD EPYC), summing to 1.9 min.", "r²SCAN single point, 14 runs (spin-polarised): from 10 s to 18 s (both of those: 16 atoms, 192 k-points, light settings) on 16 vCPUs (AMD EPYC), summing to 3.4 min.", "r²SCAN relaxation, 7 runs: from 7 s (8 atoms, 324 k-points, 7 steps) to 44 s (16 atoms, 180 k-points, spin-polarised, 8 steps) on 16 vCPUs (AMD EPYC), summing to 3.0 min.", "r²SCAN single point (8 atoms, 400 k-points, spin-polarised, light settings): 46 s on 16 vCPUs (AMD EPYC).", "r²SCAN single point (8 atoms, 400 k-points, spin-polarised, light settings): 4.1 min on 4 vCPUs (AMD EPYC).", "r²SCAN single point with band energies (8 atoms, 400 k-points, bands at 345 k-points): 10 s on 16 vCPUs (AMD EPYC).", "r²SCAN single point with density of states (8 atoms, 192 k-points, 1,536-point k-mesh for the density of states): 15 s on 4 vCPUs (AMD EPYC).", "r²SCAN+SOC single point with density of states (8 atoms, 192 k-points, 1,536-point k-mesh for the density of states): 31 s on 16 vCPUs (AMD EPYC).", "Together these used 2.5 vCPU-hours."]}}